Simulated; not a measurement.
{"material": "amorphous As₂Se₃", "nominal_atomic_percent": {"As": 40.0, "Se": 60.0}, "how_its_cells_were_made": "A learned potential (a NEP) cooled 6 melts of about 100 atoms (starting temperature 1200 K) at 0.7 K/ps, under 0.3 GPa, and another, PET-MAD, annealed them. VASP, in r²SCAN+rVV10 without spin, then relaxed each glass's atoms and volume at 0 K. The melts were cooled under a load, which was chosen to bring six trial glasses near their measured densities. So fast a quench leaves more disorder than a real glass has, and the composition may really crystallise or unmix.", "cell": "Number 2 of 6. One cell's values scatter about the glass's.", "atoms_in_the_cell": {"As": 40, "Se": 60}, "structure": {"method": "A learned potential's quench, last relaxed in r²SCAN+rVV10 by our DFT code.", "cubic_cell_side_angstrom": 14.285, "positions_angstrom": {"As": [[4.13, 14.04, 12.58], [3.25, 9.53, 3.2], [11.38, 11.07, 6.77], [3.48, 7.37, 12.05], [7.05, 7.15, 6.0], [8.49, 6.55, 0.72], [8.46, 5.74, 3.07], [11.99, 3.35, 7.95], [4.81, 4.26, 0.6], [2.23, 10.48, 7.43], [11.78, 2.71, 10.33], [4.32, 11.13, 6.26], [3.45, 2.3, 4.35], [9.76, 2.67, 2.38], [0.77, 1.07, 10.49], [5.1, 6.54, 8.85], [7.96, 12.14, 7.51], [10.21, 4.42, 13.06], [7.46, 5.74, 11.14], [8.78, 4.56, 8.25], [11.98, 11.22, 13.2], [6.54, 1.54, 2.7], [13.08, 7.78, 7.37], [0.93, 12.62, 13.24], [7.42, 0.27, 13.7], [5.58, 8.6, 0.66], [0.27, 2.72, 5.53], [0.26, 9.49, 11.08], [12.58, 0.43, 3.1], [1.6, 5.21, 0.41], [14.25, 9.62, 4.95], [12.98, 7.87, 14.22], [13.04, 3.51, 1.64], [11.34, 11.39, 3.55], [12.77, 7.75, 10.69], [5.36, 13.23, 9.24], [10.94, 0.11, 12.37], [10.91, 5.86, 5.65], [8.65, 9.76, 2.18], [0.79, 11.81, 5.92]], "Se": [[1.61, 8.41, 6.22], [2.86, 11.94, 12.02], [0.11, 1.52, 1.96], [2.74, 3.06, 0.37], [7.93, 4.4, 13.93], [7.32, 7.42, 9.31], [4.79, 7.54, 6.65], [7.13, 10.48, 0.51], [13.97, 6.38, 9.11], [7.16, 3.71, 9.79], [13.3, 6.27, 5.5], [1.69, 0.85, 5.25], [0.73, 0.73, 12.87], [0.88, 9.4, 2.76], [13.31, 6.23, 12.47], [3.84, 14.18, 0.71], [11.68, 3.43, 3.68], [5.75, 1.92, 13.39], [0.31, 5.14, 2.47], [3.91, 3.28, 6.5], [6.45, 6.97, 3.7], [3.39, 11.77, 4.08], [9.98, 11.53, 8.69], [4.34, 5.11, 11.67], [14.08, 3.21, 10.89], [1.94, 12.83, 1.16], [7.58, 4.77, 6.16], [0.51, 9.3, 13.45], [10.85, 0.74, 1.39], [10.79, 5.86, 0.68], [13.33, 1.52, 7.26], [3.01, 2.04, 9.95], [13.25, 12.47, 2.56], [10.65, 7.35, 7.54], [5.56, 8.47, 12.54], [9.68, 11.92, 1.91], [9.92, 12.22, 12.37], [7.12, 10.33, 4.07], [13.41, 11.88, 7.76], [9.77, 2.49, 7.47], [7.37, 0.03, 8.5], [5.75, 3.82, 2.83], [10.71, 12.9, 5.31], [1.84, 4.36, 6.57], [8.43, 1.8, 4.2], [3.52, 6.29, 1.36], [2.83, 4.34, 9.91], [8.88, 1.32, 12.06], [3.55, 8.16, 9.75], [8.2, 9.6, 5.94], [10.17, 7.29, 3.81], [6.24, 12.86, 12.37], [6.37, 11.04, 8.98], [11.01, 9.01, 13.36], [3.67, 10.05, 0.89], [3.84, 13.26, 7.26], [9.88, 5.96, 11.21], [5.19, 0.65, 4.53], [12.89, 11.25, 10.95], [11.69, 0.34, 10.04]]}}, "density": {"method": "The volume that VASP's r²SCAN+rVV10 gave after the learned potential's quench.", "known_error": "It was about 4% under the measured density in 32 chalcogenide glasses and films.", "g_per_cm3": 4.41}, "thermal_conductivity": {"method": "Calculated by the harmonic theory of Allen and Feldman, in r²SCAN+rVV10 without spin, by our plane-wave PAW DFT code. That relaxed the cell's atoms again at its volume, to 0.003 eV/Å, and found its force constants by perturbation theory, at 300 eV and Γ. They were interpolated to 4×4×4 wavevectors. The long-ranged forces of the Born charges are left out in this cell, where the filled and empty levels at that k-point, which may be a defect's, lie within 0.5 eV, and the levels there are smeared by 0.05 eV. A mode's diffusivity sums its couplings to the others by the heat flux, and we gave that sum's delta function a Gaussian's standard deviation of 0.38 meV, which is four spacings of the lower half of the modes. The modes have Bose–Einstein statistics, and the structure is frozen at every temperature. Anharmonicity, the long free paths of sound waves, any electrons' heat and a film's interfaces are left out.", "known_error": "It usually reads low, and it failed its check on changes. For about 35 chalcogenide glasses and films at room temperature, it gave a median of about 0.75 of the measured value, and 0.6 to 1.15 for eight in ten. Most bulk selenides read about 0.7, as did Ge₂Sb₂Te₅, the best-measured film, while one laboratory's films and two Te-rich glasses mostly read high. It followed the changes among bulk Ge–Ga–Se glasses, but among like tellurides it did worse than assuming none. Other temperatures are unchecked, and many such glasses soften or crystallise below 600 K.", "at_300_k_w_per_m_k": 0.16, "along_x_y_and_z_at_300_k_w_per_m_k": [0.192, 0.124, 0.163], "by_temperature_w_per_m_k": {"100 K": 0.143, "150 K": 0.152, "200 K": 0.156, "250 K": 0.158, "300 K": 0.16, "400 K": 0.161, "500 K": 0.161, "600 K": 0.162}}, "run_times": ["r²SCAN+rVV10 relaxation, perturbation theory and Allen–Feldman sums in our DFT code (100 atoms): 1,000 s on 16 vCPUs (AMD EPYC)."]}